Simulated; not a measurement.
{"property": "segregation of a dopant, solute or vacancy to a planar fault", "host": "Au", "host_structure": "fcc", "fault": "coherent twin boundary on (1 1 1)", "guest": "Bi on a site of Au", "series": ["Guests on sites of Au at the coherent twin boundary on (1 1 1) in fcc Au"], "definition": "A segregation energy is that of the cell with the guest at a site, less that with it at the reference, 7.2 Å from the fault's middle. A negative one means that the fault binds the guest.", "method": "r²SCAN in VASP 6.6.1, with plane waves and PAW, in a fixed periodic cell of 168 sites, in which the faults lie 17 Å apart and the guest 10.1 Å from its images. The learned potential PET-MAD, which knows no charge, relaxed 12 starts, with the guest or its neighbours pushed off each site. r²SCAN relaxed every atom, from each ideal site, with no shake to break a start's symmetry. It took the PAW files Au and Bi_d, and our own optimiser moved the atoms. Any Bader charges are critic2's, on VASP's grid, and any moments are within the PAW spheres. The plane waves had a cutoff of 350 eV, with Gaussian smearing of 0.2 eV, and energies are taken to zero width. It was relaxed on 4×4×1 k-points, and its energy is on 6×6×2. Each final structure was run with and without spin, on the coarser mesh, and the lower state kept. PBEsol and RPBE repeated the main sites as single points on r²SCAN's structures, at 350 and 350 eV. The structures were scaled by 0.989 for PBEsol and 1.017 for RPBE, which brings the pure host to that functional's own volume. There is no spin–orbit coupling, and no vibration or temperature. Neighbours are listed out to 3.56 Å, or to 1.22 times the nearest one's distance if that is more. The clean fault's and the perfect crystal's values are from smaller cells, with their own meshes and cutoffs.", "known_errors": "No segregation energy has been checked directly. The changes that they imply in an intrinsic fault's energy missed their check against four measured alloys of Cu and Ag, with 5 to 10% of solute: all fell, as measured, but the median error was 75% (8 mJ/m²), and the three of Cu fell too far. Wider or longer cells, or denser k-meshes, moved the energies of ten substitutional solutes in nonmagnetic elemental metals by 0.005 eV (5%) on average, and at most by 0.02. Larger cells weren't tried in compounds. A search with three times the starts and no symmetry changed one of 13 cases drawn at random, none of them an interstitial, by over 0.01 eV. That was Ni in TiN, by 0.06, which can leave its site in several directions. A metal's expansion is an estimate, corrected by the finer mesh's stress and a guessed stiffness, and can differ by 0.05 Å from its relaxed structure's. Any checks and tests that are quoted were made in another program, our DFT code, on like cells. On six nonmagnetic solutes in metals, the two programs' segregation energies differed on average by 0.005 eV (6%) in r²SCAN, and 0.006 (9%) in PBEsol and RPBE.", "segregation_energy_on_the_site_nearest_the_fault's_middle_eV": {"r2SCAN": -0.07, "PBEsol": -0.088, "RPBE": -0.058}, "agreement": "The methods agree on the sign. They span 0.03, or 42% of their mean size.", "sites": [{"height_ang": 0.0, "segregation_energy_eV": {"r2SCAN": -0.07, "PBEsol": -0.088, "RPBE": -0.058}, "r2SCAN": {"without_the_guest": {"stacking": "hexagonal", "neighbours_ang": "6 Au at 2.918, 6 Au at 2.928"}, "neighbours_ang": "6 Au at 2.993, 6 Au at 3.024", "move_off_the_site_ang": 0.0, "bader_charge_e": 0.8, "segregation_on_the_coarser_mesh_eV": -0.078}}, {"height_ang": -2.39, "segregation_energy_eV": {"r2SCAN": -0.043, "PBEsol": -0.061, "RPBE": -0.033}, "r2SCAN": {"without_the_guest": {"stacking": "cubic", "neighbours_ang": "9 Au at 2.918, 3 Au at 2.928"}, "neighbours_ang": "6 Au at 2.987, 6 Au at 3.020", "move_off_the_site_ang": 0.01, "bader_charge_e": 0.8, "segregation_on_the_coarser_mesh_eV": -0.036}}, {"height_ang": -4.78, "segregation_energy_eV": {"r2SCAN": -0.002}, "r2SCAN": {"without_the_guest": {"stacking": "cubic", "neighbours_ang": "12 Au at 2.918"}, "neighbours_ang": "6 Au at 2.987, 6 Au at 3.022", "move_off_the_site_ang": 0.0, "bader_charge_e": 0.8, "segregation_on_the_coarser_mesh_eV": -0.006}}, {"height_ang": -7.16, "role": "the reference", "stands_at_eV": 0.0, "r2SCAN": {"without_the_guest": {"stacking": "cubic", "neighbours_ang": "12 Au at 2.918"}, "neighbours_ang": "6 Au at 2.986, 6 Au at 3.016", "move_off_the_site_ang": 0.0, "bader_charge_e": 0.8}}], "change_in_the_fault's_energy_for_each_percent_of_those_sites_mJ_per_m2": {"about": "It's an estimate for dilute guests spread at random, with no segregation. One part sums the energies on the 3 atomic planes of Au nearest the fault, and is uncertain by about 0.3, from the reference alone. The other is from the clean fault's energies in our DFT code under biaxial strains of ±2%, as each per cent changes the lattice by +0.215%, taken as alike along all axes.", "r2SCAN": -1.7, "its_parts": {"from_the_sites": -3.4, "from_the_lattice": 1.7}}, "relaxation_volume_at_the_reference_from_the_cell's_pressure_r2SCAN_ang3": 11.4, "clean_fault_r2SCAN": {"energy_mJ_per_m2": 14.7, "expansion_along_the_normal_ang": 0.02, "volume_for_each_site_ang3": 17.6}, "perfect_crystal_r2SCAN": {"space_group": "Fm-3m (225)", "unstrained_cell_to_which_the_indices_refer": {"a_ang": 4.127, "b_ang": 4.127, "c_ang": 4.127, "alpha": 90.0, "beta": 90.0, "gamma": 90.0}, "bulk_modulus_at_fixed_shape_and_sites_GPa": 155}, "structures_r2SCAN": {"about": "The atoms are those nearest the guest, in Å from it, with z along the fault's normal.", "cell_ang": [[8.754, -5.054, 0.0], [0.0, 10.108, 0.0], [0.0, 0.0, 33.417]], "at_a_height_of_0.0_ang": ["Bi 0.000 0.000 0.000", "Au 1.519 2.579 0.000", "Au 2.993 0.025 0.000", "Au -1.475 -2.605 0.000", "Au 1.475 -2.605 0.000", "Au -2.993 0.025 0.000", "Au -1.519 2.579 0.000", "Au 1.495 0.863 -2.482", "Au 1.495 0.863 2.482", "Au 0.000 -1.727 -2.482", "Au 0.000 -1.727 2.482", "Au -1.495 0.863 -2.482", "Au -1.495 0.863 2.482", "Au -2.891 -1.669 -2.400", "Au -2.891 -1.669 2.400", "Au 2.891 -1.669 -2.400", "Au 2.891 -1.669 2.400", "Au 0.000 3.338 -2.400", "Au 0.000 3.338 2.400", "Au -4.352 -2.513 0.000", "Au 0.000 5.025 0.000", "Au 4.352 -2.513 0.000", "Au 1.452 -4.240 -2.423", "Au 1.452 -4.240 2.423", "Au -2.946 3.377 -2.423", "Au -2.946 3.377 2.423", "Au -1.462 -0.844 -4.830", "Au -1.462 -0.844 4.830", "Au 1.462 -0.844 -4.830", "Au 1.462 -0.844 4.830"], "at_the_reference": ["Bi 0.000 0.000 0.000", "Au 1.493 2.586 0.000", "Au 2.986 0.000 0.000", "Au -1.493 -2.586 0.000", "Au 1.493 -2.586 0.000", "Au -2.986 0.000 0.000", "Au -1.493 2.586 0.000", "Au 1.497 0.864 -2.472", "Au -1.497 -0.864 2.471", "Au 1.497 -0.864 2.471", "Au 0.000 -1.728 -2.472", "Au 0.000 1.729 2.471", "Au -1.497 0.864 -2.472", "Au 2.903 1.676 2.399", "Au -2.903 -1.676 -2.399", "Au 0.000 -3.352 2.399", "Au 2.903 -1.676 -2.399", "Au -2.903 1.676 2.399", "Au 0.000 3.352 -2.399", "Au 4.377 2.527 -0.001", "Au 0.000 -5.054 -0.001", "Au -4.377 2.527 -0.001", "Au 2.938 -3.377 2.410", "Au 1.456 -4.232 -2.411", "Au -1.456 4.233 2.410", "Au -2.938 3.377 -2.411", "Au 1.462 0.844 4.816", "Au 0.000 -1.688 4.816", "Au -1.462 0.844 4.816", "Au -1.462 -0.844 -4.817"]}, "run_times": ["r²SCAN relaxation of the perfect crystal, in VASP (1 atoms): 424 s on 16 vCPUs (AMD EPYC).", "r²SCAN relaxation of a fault, with single points of it and of the perfect crystal, in VASP (14 atoms): 2,223 s on 32 vCPUs (AMD EPYC).", "a search of a guest's sites and forms on the learned potential PET-MAD (168 atoms): 37 s on 16 vCPUs (Intel Xeon).", "r²SCAN runs of the wide cell without a guest, in VASP, 2 runs (168 atoms): 4,621 to 20,557 s each on 32 vCPUs (AMD EPYC).", "r²SCAN relaxation and single point of a guest at one site, in VASP, 4 runs (168 atoms): 13,505 to 19,929 s each on 32 vCPUs (AMD EPYC, Intel Xeon).", "PBEsol search for the perfect crystal's volume, in VASP (1 atoms): 59 s on 16 vCPUs (Intel Xeon).", "PBEsol single points on r²SCAN's structures, in VASP, 3 runs (168 atoms): 7,269 to 7,752 s each on 32 vCPUs (AMD EPYC).", "RPBE search for the perfect crystal's volume, in VASP (1 atoms): 77 s on 16 vCPUs (Intel Xeon).", "RPBE single points on r²SCAN's structures, in VASP, 3 runs (168 atoms): 6,361 to 9,841 s each on 32 vCPUs (AMD EPYC, Intel Xeon)."]}